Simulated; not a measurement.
{"formula": "BaRh2Sb", "space_group": "R-3m", "property": "electric field gradients and quadrupole couplings", "method": {"name": "r²SCAN+rVV10", "program": "dft", "known_error": "In our tests on 74 crystals, 83 quadrupole couplings of various elements lay typically 10% from the measured ones, and within 25% four times in five, though small ones can be far off."}, "notes": ["The gradients are for atoms at rest. Vzz is the tensor's principal value of largest size. A coupling is the size of eQVzz/h, for the isotope's tabulated quadrupole moment Q (Stone, IAEA, INDC(NDS)-0833, 2021).", "Spin–orbit coupling is left out, which can move the gradients at and beside Sb. In our tests it moved some heavy elements' by next to nothing, and Bi's in Bi₂Se₃ by over half."], "caution": "Some of these results are doubtful; see the notes after them.", "structure": {"cell": {"a": 4.498, "c": 16.624}, "sites": [["Ba", "3a", 0, 0, 0], ["Rh", "6c", 0, 0, 0.1947], ["Sb", "3b", 0, 0, 0.5]], "relaxed_in": "r²SCAN+rVV10", "starting_structure": "a calculated one from the Alexandria database"}, "values": {"sites": {"Ba": {"Vzz_1e21_V_per_m2": -18.3, "asymmetry": 0.0, "isotope": "137Ba", "quadrupole_coupling_size_MHz": 105, "highest_NQR_line_MHz": 52.3}, "Rh": {"Vzz_1e21_V_per_m2": 5.42, "asymmetry": 0.0}, "Sb": {"Vzz_1e21_V_per_m2": 8.41, "asymmetry": 0.0, "Vzz_axis": "along c", "isotope": "121Sb", "quadrupole_coupling_size_MHz": 110, "highest_NQR_line_MHz": 33.1}}}, "ground_state": {"method": "r²SCAN+rVV10", "program": "dft", "energy_above_hull_meV_per_atom": 81, "magnetic_order": "none"}, "notes_on_the_results": {"notes": ["By Löwdin's projections, Sb's p orbital along the axis of Vzz holds 1.18 electrons, and the two across it 1.13 each on average. These counts move charge from anions to cations, so they compare only between sites with like neighbours, and to about 0.03 electron. In our tests an imbalance of under 0.2 electron followed the gradient poorly.", "At Ba and Rh, a coarser mesh of k-points may change the gradient by up to a quarter, or by 0.04 × 10²¹ V/m² where it is small."]}, "run_times": {"this_property": ["r²SCAN+rVV10 single point with electric field gradients, 2 runs (4 atoms): 17 s (5,324 k-points) and 22 s (12,800 k-points) on 16 vCPUs (AMD EPYC).", "r²SCAN+rVV10 single point (4 atoms, 2,560 k-points): 28 s on 4 vCPUs (AMD EPYC).", "Together these used 12 vCPU-minutes."]}}